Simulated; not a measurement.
{"formula": "Ba3Mg4Ga4", "space_group": "Immm", "property": "orbital make-up of the electronic states", "method": {"name": "r²SCAN, with Löwdin's projections of the states", "program": "our DFT code", "known_error": "In our tests on 61 crystals, our DFT code and VASP agreed within 0.05 eV on a centre and 1 point on a share nine times in ten, but another choice of orbitals often changes a share by 10 to 60% of itself, and typically moves a centre by 0.1 eV, or by 0.3 for an early metal's d and 0.7 for a metal's p."}, "notes": ["Our DFT code projects the states on free atoms' orbitals, made orthogonal by Löwdin's method, and our own script averages over energy, so counts and shares are approximate.", "A shell's centre is the mean energy of the middle 80% of its filled states, over all its element's atoms, and its marks are the means around their 10% and 90% points. Its count includes its share of the bonds, so a formally empty shell has one too.", "Energies are from the Fermi level, and states are counted down to −17 eV. A shell may have gaps between its marks, so its centre is a mean and needn't be a level. Weight in a distant band can pull a mark far out, and the centre too.", "Densities of states are of both spins, and are converged to about 5%, except beside narrow peaks and in dips. Those at the Fermi level are averaged over about 0.1 eV, so beside a steep edge they take in its tail.", "The rest of the states lies in shells that aren't named, such as most elements' outer s, or in no orbital, as between the atoms. Most metals' empty p shells aren't projected on, so their neighbours' counts and shares take in part of that weight.", "The empty d shell of Ba is projected on for the shares, and not for the counts.", "The d shell of Ba is wide enough to take in part of the neighbours' states, so its weight at the Fermi level can be too high.", "These states are calculated without spin–orbit coupling, which would split Ba 5p."], "values": {"filled_shells": {"Ba 5p": {"electrons_per_atom": 6.0, "centre_eV": -13.6, "lower_mark_eV": -13.8, "upper_mark_eV": -13.3}, "Ga 4s": {"electrons_per_atom": 1.6, "centre_eV": -5.73, "lower_mark_eV": -6.9, "upper_mark_eV": -2.9}, "Ga 4p": {"electrons_per_atom": 3.3, "centre_eV": -1.25, "lower_mark_eV": -4.1, "upper_mark_eV": -0.2}}, "states_at_the_fermi_level_per_eV_per_atom": 0.71, "mean_states_per_eV_per_atom_in_ranges_from_the_fermi_level": {"−1.5 to 0 eV": 0.67, "−0.3 to 0 eV": 0.97, "0 to 0.3 eV": 0.54, "0 to 1.5 eV": 0.35}, "shares_at_the_fermi_level_percent": {"Ga 4p": 61, "Ba 5d": 30, "Ga 4s": 1, "the rest": 8}, "states_at_the_fermi_level_per_eV_per_atom_of_its_element": {"Ba 5d": 0.77, "Ga 4s": 0.016, "Ga 4p": 1.2}}, "structure": {"cell": {"a": 4.92, "b": 7.755, "c": 16.284}, "sites": [["Ba", "2a", 0, 0, 0], ["Ba", "4j", 0.5, 0, 0.3692], ["Mg", "8l", 0, 0.307, 0.3292], ["Ga", "4h", 0, 0.1631, 0.5], ["Ga", "4i", 0, 0, 0.2163]], "relaxed_in": "r²SCAN", "starting_structure": "a calculated one from the Alexandria database"}, "ground_state": {"method": "r²SCAN", "program": "our DFT code", "energy_above_hull_meV_per_atom": 70, "magnetic_order": "none"}, "notes_on_the_results": {"notes": ["Within 1.5 eV of the Fermi level the density of states, per eV and atom and averaged over about 0.1 eV, is highest (1.03) at −0.20 eV. It stays above half of that from −0.93 to +0.18 eV. Within 1.5 eV of the Fermi level it is lowest (0.17) at +1.00 eV."]}, "run_times": {"this_property": ["Our DFT code, r²SCAN single point with density of states, 2 runs (11 atoms, 8×8×8 k-mesh, 14×14×14 k-mesh for the density of states): 63 to 72 s each on 16 vCPUs (AMD EPYC).", "Of these, the runs added for the analysis of the shells (methods run: r²SCAN) used 19 vCPU-minutes.", "Of these, the runs added for the analysis of the Fermi level (methods run: r²SCAN) used 17 vCPU-minutes.", "A calculation may also rest on runs that weren't added for it."]}}